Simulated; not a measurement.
{"formula": "GaSnO2Cl", "space_group": "P2_1/m", "property": "relaxed structure and formation energy", "method": {"name": "r²SCAN+rVV10", "program": "dft", "known_error": "On layered crystals in our tests, it missed measured formation enthalpies by 0.08 eV per atom and volumes by 1.9% on average. Its competing phases and elements may have used any of our builds. Put on one zero, their energies agreed within 0.13 meV per atom in nine of ten, but about one magnetic run in fifty ended in another state."}, "notes": ["A learned potential took the relaxation's first steps, and DFT finished it. No distortion of lower symmetry was looked for, except any that an order of spins or orbitals brings, so the crystal may be unstable against one.", "The values with spin–orbit coupling rest on a further run, with no atom moved. All the others leave it out.", "The hull is built from a list of measured and predicted phases of these elements, in the same method. Most of those were relaxed by a learned potential and then loosely by DFT, which in a few left the potential's cell as it was.", "A label such as O1 counts that element's sites, in the structure's order.", "Our list of phases has no other structure of this formula, so none was compared.", "The gap in r²SCAN+rVV10 is typically 20 to 30% too narrow, by our tests."], "structure": {"cell": {"a": 7.18, "b": 3.819, "c": 7.329, "beta": 96.96}, "sites": [["Ga", "2e", 0.1412, 0.25, 0.0905], ["Sn", "2e", 0.6375, 0.25, 0.1774], ["O", "2e", 0.3702, 0.25, 0.9849], ["O", "2e", 0.8792, 0.25, 0.9983], ["Cl", "2e", 0.1901, 0.25, 0.3864]], "relaxed_in": "r²SCAN+rVV10", "before_relaxation": {"source": "a calculated one from the Alexandria database", "space_group": "P2_1/m", "cell": {"a": 7.246, "b": 3.95, "c": 7.771, "beta": 105.11}, "sites": [["Ga", "2e", 0.1534, 0.25, 0.0912], ["Sn", "2e", 0.6671, 0.25, 0.1713], ["O", "2e", 0.3653, 0.25, 0.9854], ["O", "2e", 0.879, 0.25, 0.9926], ["Cl", "2e", 0.2393, 0.25, 0.3813]]}}, "values": {"formation_energy_eV_per_atom": -1.641, "energy_above_hull_meV_per_atom": 91, "cohesive_energy_eV_per_atom": 4.34, "band_gap_eV": 3.28, "gap_is_direct": false, "least_direct_gap_eV": 3.31, "density_g_per_cm3": 4.26, "volume_Å3_per_atom": 19.95, "magnetic_order": "none", "formation_energy_with_spin_orbit_eV_per_atom": -1.636, "band_gap_with_spin_orbit_eV": 3.26, "least_direct_gap_with_spin_orbit_eV": 3.29, "dimensions_of_bonding": 2, "is_polar": false, "nearest_neighbours_Å": {"Ga–O": 1.9, "Ga–Cl": 2.15, "Sn–O": 2.24}, "neighbours": {"Ga": "4 O (1 at 1.90, 1 at 1.92 and 2 at 2.02 Å) and 1 Cl at 2.15 Å [GaO₄Cl square pyramid]", "Sn": "4 O (1 at 2.24, 2 at 2.25 and 1 at 2.30 Å) [SnO₄, all to one side, with angles of 71, 73, 107 and 116°]", "O1": "1 Ga at 1.90 Å and 3 Sn (1 at 2.24 and 2 at 2.25 Å)", "O2": "3 Ga (1 at 1.92 and 2 at 2.02 Å) and 1 Sn at 2.30 Å", "Cl": "1 Ga at 2.15 Å"}, "shortest_distances_of_other_pairs_Å": {"Ga–Ga": 2.98, "Ga–Sn": 3.28, "Sn–Sn": 3.61}, "lowest_mixture_of_other_formulas": [{"formula": "Ga2O3", "space_group": "C2/m", "share_of_atoms": 0.5, "formation_energy_eV_per_atom": -2.147, "structure_is_from": "the Materials Project"}, {"formula": "SnCl2", "space_group": "Pnma", "share_of_atoms": 0.3, "formation_energy_eV_per_atom": -1.218, "structure_is_from": "the Materials Project"}, {"formula": "SnO2", "space_group": "P4_2/mnm", "share_of_atoms": 0.15, "formation_energy_eV_per_atom": -1.953, "structure_is_from": "the Materials Project"}, {"formula": "Sn", "share_of_atoms": 0.05}], "energy_above_that_mixture_meV_per_atom": 91}, "notes_on_the_results": {"notes": ["Through its 4 O and 1 Cl, Ga shares edges with 2 Ga and 2 Sn, and corners with 2 Ga (Ga–O–Ga 142°) and 2 Sn. Through its 4 O, Sn shares edges with 2 Ga and 2 Sn, and corners with 2 Ga and 2 Sn (Sn–O–Sn 116°).", "The strongest bonds, judged by their lengths, form layers, and the shortest contact between those is Sn–Cl at 3.80 Å.", "The formation energy is relative to α-Ga, grey Sn, O₂ molecules and Cl₂ molecules.", "No moments survive from a start with parallel spins.", "The band gap is indirect, from the zone-boundary point k = (0.5, 0, −0.5) to a point near k = (0.5, 0, −0.3). At their nearest, the two edges' k-points lie 0.17 Å⁻¹ apart. The least direct gap lies at the zone-boundary point k = (0.5, 0, −0.5). Here k is in the reciprocal axes of the conventional cell."]}, "run_times": {"relaxation_and_ground_state": ["The learned potential PET-MAD, first guess at the structure, which DFT may not use (10 atoms): 13 s on 4 vCPUs (Intel Xeon).", "r²SCAN+rVV10 single point, 2 runs (10 atoms): 9 s (36 k-points) and 14 s (50 k-points, spin-polarised) on 4 vCPUs (Intel Xeon).", "r²SCAN+rVV10 relaxation, 3 runs (10 atoms): from 10 s (48 k-points, 2 steps) to 23 s (50 k-points, 11 steps) on 16 vCPUs (Intel Xeon), summing to 45 s.", "r²SCAN+rVV10 single point with band energies (10 atoms, 48 k-points, bands at 117 k-points): 8 s on 16 vCPUs (Intel Xeon).", "r²SCAN+rVV10 single point with band energies, 2 runs (10 atoms, 48 k-points): 9 s (bands at 10 k-points) and 18 s (bands at 58 k-points) on 4 vCPUs (Intel Xeon).", "r²SCAN+rVV10+SOC single point with band energies (10 atoms, 36 k-points, bands at 14 k-points): 4 s on 16 vCPUs (AMD EPYC).", "Together these used 19 vCPU-minutes."]}}